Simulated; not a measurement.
{"formula": "La6Ru2PdBr3", "space_group": "C2/m", "property": "relaxed structure and formation energy", "method": {"name": "r²SCAN+rVV10", "program": "dft"}, "notes": ["A learned potential took the relaxation's first steps, and DFT finished it. No distortion of lower symmetry was looked for, except any that an order of spins or orbitals brings, so the crystal may be unstable against one.", "The hull is built from a list of measured and predicted phases of these elements, in the same method. Most of those were relaxed by a learned potential and then loosely by DFT, which in a few left the potential's cell as it was.", "In our tests the cohesive energies of 22 transition metals missed by 0.4 eV per atom on average, and a compound carries its elements' errors in proportion.", "The states at the Fermi level are averaged over about 0.1 eV.", "A label such as La1 counts that element's sites, in the structure's order.", "Our list of phases has no other structure of this formula, so none was compared."], "values": {"formation_energy_eV_per_atom": -1.123, "energy_above_hull_meV_per_atom": 0, "cohesive_energy_eV_per_atom": 5.09, "band_gap_eV": 0.0, "states_at_fermi_level_per_eV_per_atom": 0.37, "unenhanced_sommerfeld_coefficient_mJ_per_K2_per_mol_of_atoms": 0.87, "density_g_per_cm3": 6.52, "volume_Å3_per_atom": 29.32, "magnetic_order": "none", "dimensions_of_bonding": 3, "is_polar": false, "nearest_neighbours_Å": {"La–Ru": 2.62, "La–Pd": 2.91, "La–Br": 3.27}, "neighbours": {"La1": "2 Ru at 2.85 Å, 1 Pd at 2.91 Å and 3 Br (1 at 3.27 and 2 at 3.40 Å)", "La2": "3 Ru (2 at 2.88 and 1 at 2.92 Å), 3 Br at 3.37 Å and 9 La at 3.90 to 4.15 Å", "La3": "1 Ru at 2.62 Å, 2 Pd at 2.94 Å and 3 Br (2 at 3.32 and 1 at 3.47 Å)", "Ru": "6 La at 2.62 to 2.92 Å [octahedron, uneven bonds, angles 85 to 95°]", "Pd": "6 La (2 at 2.91 and 4 at 2.94 Å) [octahedron, angles 84 to 96°]", "Br1": "6 La (4 at 3.32 and 2 at 3.37 Å) [BrLa₆ octahedron, angles 74 to 106°]", "Br2": "6 La at 3.27 to 3.47 Å [BrLa₆ octahedron, angles 75 to 104°]"}, "lowest_mixture_of_other_formulas": [{"formula": "La8Ru3PdBr4", "space_group": "R-3m", "share_of_atoms": 0.8, "formation_energy_eV_per_atom": -1.101, "structure_is_from": "Alexandria"}, {"formula": "La3RuBr3", "space_group": "P2_1/m", "share_of_atoms": 0.117, "formation_energy_eV_per_atom": -1.527, "structure_is_by_analogy": true}, {"formula": "LaPd", "space_group": "Cmcm", "share_of_atoms": 0.042, "formation_energy_eV_per_atom": -0.822, "structure_is_from": "the Materials Project"}, {"formula": "La7Pd3", "space_group": "P6_3mc", "share_of_atoms": 0.042, "formation_energy_eV_per_atom": -0.515, "structure_is_from": "the Materials Project"}], "energy_above_that_mixture_meV_per_atom": -9}, "structure": {"cell": {"a": 19.637, "b": 4.146, "c": 9.268, "beta": 111.16}, "sites": [["La", "4i", 0.1588, 0, 0.1174], ["La", "4i", 0.1794, 0, 0.5572], ["La", "4i", 0.4816, 0, 0.7635], ["Ru", "4i", 0.3386, 0, 0.669], ["Pd", "2a", 0, 0, 0], ["Br", "2c", 0, 0, 0.5], ["Br", "4i", 0.3325, 0, 0.166]], "relaxed_in": "r²SCAN+rVV10", "before_relaxation": {"source": "a calculated one from the Alexandria database", "space_group": "C2/m", "cell": {"a": 19.95, "b": 4.188, "c": 9.335, "beta": 111.46}, "sites": [["La", "4i", 0.1601, 0, 0.1207], ["La", "4i", 0.1796, 0, 0.5547], ["La", "4i", 0.4819, 0, 0.7661], ["Ru", "4i", 0.3367, 0, 0.6699], ["Pd", "2a", 0, 0, 0], ["Br", "2c", 0, 0, 0.5], ["Br", "4i", 0.3328, 0, 0.167]]}}, "notes_on_the_results": {"notes": ["Through its 3 Br, each La shares edges with 3 La, and corners with 9 La (La–Br–La 74 to 180°). That count leaves out Ru and Pd.", "The formation energy is relative to double hcp La, hcp Ru, fcc Pd (ferromagnetic in r²SCAN+rVV10, unlike the real metal; the moments lower that metal by about 10 meV per Pd atom) and solid Br₂.", "The La₃RuBr₃ in the mixture lies 11 meV per atom below a measured form, which is in space group I4_132 (COD 4330783).", "The relaxed crystal is itself among the listed phases, one from Alexandria.", "No lower state came from starting with parallel spins. The first, coarse run had moments, which died in the relaxation."], "on_the_method": {"known_error": "On compounds with a large volume per atom in our tests, it missed measured formation enthalpies by 0.06 eV per atom and volumes by 1.7% on average. Its competing phases and elements may have used any of our builds. Put on one zero, their energies agreed within 0.13 meV per atom in nine of ten, but about one magnetic run in fifty ended in another state."}}, "run_times": {"relaxation_and_ground_state": ["The learned potential PET-MAD, first guess at the structure, which DFT may not use (12 atoms): 11 s on 4 vCPUs (AMD EPYC).", "r²SCAN+rVV10 single point (12 atoms, 24 k-points, spin-polarised): 43 s on 4 vCPUs (Intel Xeon).", "r²SCAN+rVV10 single point, 4 runs (12 atoms): from 18 s (96 k-points, light settings) to 33 s (96 k-points, spin-polarised, light settings) on 16 vCPUs (Intel Xeon), summing to 92 s.", "r²SCAN+rVV10 relaxation (12 atoms, 108 k-points, spin-polarised, 5 steps): 50 s on 16 vCPUs (Intel Xeon).", "r²SCAN+rVV10 single point with band energies (12 atoms, 160 k-points, bands at 204 k-points): 27 s on 16 vCPUs (Intel Xeon).", "Together these used 49 vCPU-minutes."]}}